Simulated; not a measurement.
{"formula": "AuVS2", "space_group": "P6_3/mmc", "property": "band gap and magnetic moments under pressure", "method": {"name": "r²SCAN, from cells of slightly less and more volume with the shape and atoms relaxed, at 0 K", "program": "dft", "known_error": "In our tests of r²SCAN on nine mostly stiff crystals without moments, the gap's dE/d ln V was on average 1.0 eV from the measured one and its dE/dP 7 meV per GPa, though a soft crystal's error per GPa can be many times that, and those tests say nothing of a magnet's slopes."}, "notes": ["The slopes leave out spin–orbit coupling, which can change them.", "The remaining notes are on the crystal's structure and ground state.", "r²SCAN can choose the wrong magnetic order, or give one to a crystal that really has none."], "caution": "Some of these results are doubtful; see the notes after them.", "structure": {"cell": {"a": 3.252, "c": 14.995}, "sites": [["Au", "2a", 0, 0, 0], ["V", "2c", "1/3", "2/3", 0.25], ["S", "4e", 0, 0, 0.1552]], "relaxed_in": "r²SCAN", "starting_structure": "a calculated one from the Alexandria database"}, "values": {"gap_slope_with_pressure_meV_per_GPa": null, "gap_slope_with_log_volume_eV": null, "least_direct_gap_slope_with_log_volume_eV": null, "log_moment_slope_with_log_volume": 8.05, "hydrostatic_bulk_modulus_GPa": 67.1}, "ground_state": {"method": "r²SCAN", "program": "dft", "energy_above_hull_meV_per_atom": 0, "band_gap_eV": 0.19, "band_gap_with_spin_orbit_eV": 0.18, "magnetic_order": "antiferromagnetic"}, "notes_on_the_results": {"notes": ["With 1% less and more volume (steps of 0.01 in ln V), and the shape and atoms relaxed, in the same magnetic order, the pressure changes by +0.69 and −0.65 GPa, which is a bulk modulus of 67.1 GPa. Each 1% of volume changes a by 0.49% and c by 0.02%.", "The r²SCAN gap changes by −16 meV when squeezed and by +22 meV when stretched. Those make no single slope. The squeezed side alone gives a dE/d ln V of 1.57 eV and the stretched side 2.16, and neither counts as a result.", "The least direct gap changes by +27 meV when squeezed and by −49 meV when stretched. Those make no single slope. The squeezed side alone gives a dE/d ln V of −2.71 eV and the stretched side −4.90, and neither counts as a result.", "The integral of the spin density's size, which is 0.28 μB per atom, changes by −8.35% when squeezed and by +7.76% when stretched, so d ln m/d ln V is 8.05.", "The remaining notes are on the crystal's structure and ground state.", "In its magnetic order, a distortion strains the crystal by up to 0.4% and shifts atoms by up to 0.02 Å, which is averaged out in the structure that is given.", "Calculated moments can open a gap as narrow as this crystal's in one that is really a metal, as r²SCAN's do in TaSe₂, though a real gap may also be wider."]}, "run_times": {"this_property": ["r²SCAN relaxation in a fixed cell, 6 runs (16 atoms, 140 k-points, spin-polarised): from 11 s (1 step) to 26 s (4 steps) on 16 vCPUs (AMD EPYC), summing to 1.8 min.", "r²SCAN single point with band energies, 3 runs (16 atoms, 140 k-points, bands at 125 k-points, spin-polarised): 28 to 35 s each on 16 vCPUs (AMD EPYC), summing to 93 s.", "Together these used 54 vCPU-minutes."]}}